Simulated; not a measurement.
{"formula": "Ba3ScRhO6", "space_group": "R-3c", "property": "electric field gradients and quadrupole couplings", "method": {"name": "r²SCAN", "program": "dft", "known_error": "In our tests on 74 crystals, 83 quadrupole couplings of various elements lay typically 10% from the measured ones, and within 25% four times in five, though small ones can be far off."}, "notes": ["The gradients are for atoms at rest. Vzz is the tensor's principal value of largest size. A coupling is the size of eQVzz/h, for the isotope's tabulated quadrupole moment Q (Stone, IAEA, INDC(NDS)-0833, 2021).", "The remaining notes are on the crystal's structure and ground state.", "In our tests on compounds of Rh, Ir, Pd, Pt or Au with oxygen or a halogen, the gap in r²SCAN was typically 30 to 50% narrower than HSE06's, which may itself be too wide."], "values": {"sites": {"Ba": {"Vzz_1e21_V_per_m2": 12.2, "asymmetry": 0.11, "isotope": "137Ba", "quadrupole_coupling_size_MHz": 69.5, "highest_NQR_line_MHz": 34.8}, "Sc": {"Vzz_1e21_V_per_m2": -5.49, "asymmetry": 0.0, "Vzz_axis": "along c", "isotope": "45Sc", "quadrupole_coupling_size_MHz": 29.2, "highest_NQR_line_MHz": 6.26}, "Rh": {"Vzz_1e21_V_per_m2": 2.76, "asymmetry": 0.0}, "O": {"Vzz_1e21_V_per_m2": 7.49, "asymmetry": 0.12, "isotope": "17O", "quadrupole_coupling_size_MHz": 4.64, "highest_NQR_line_MHz": 1.39}}}, "structure": {"cell": {"a": 10.203, "c": 11.256}, "sites": [["Ba", "18e", 0.3681, 0, 0.25], ["Sc", "6a", 0, 0, 0.25], ["Rh", "6b", 0, 0, 0], ["O", "36f", 0.0186, 0.1636, 0.3798]], "relaxed_in": "r²SCAN", "starting_structure": "a guess, made by putting other elements into another crystal's structure, and relaxing or resizing it with learned potentials"}, "ground_state": {"method": "r²SCAN", "program": "dft", "energy_above_hull_meV_per_atom": 0, "magnetic_order": "none"}, "run_times": {"this_property": ["r²SCAN single point with electric field gradients (22 atoms, 128 k-points): 22 s on 4 vCPUs (AMD EPYC)."]}}